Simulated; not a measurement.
{"formula": "Dy2Au2In", "space_group": "P4/mbm", "property": "optical response and colour of a metal", "method": {"name": "r²SCAN", "program": "our DFT code", "known_error": "In our tests on 21 metals, its reflectance near 633 nm missed the measured one by 4 percentage points in the median, but by 19 to 28 in copper, TiN and AuAl₂, and in an earlier test by 38 in VN."}, "notes": ["The spectrum is that of independent particles, without local fields or spin–orbit coupling. The free electrons' damping isn't calculated, but taken as 0.1 eV. The transitions between bands are smeared by 0.1 eV, and their lifetimes, which would smooth peaks and dips, are left out.", "A reflectance is a flat surface's at normal incidence, and the colour is that of its mirror reflection in daylight. They and ε are means over polarisations. The film is free-standing and has that mean ε, and the sunlight is AM1.5G. The sphere is far smaller than the wavelength, and a value for a range is a mean over photon energy. The dip is the lowest clear local minimum from 390 to 750 nm, and its place is only rough.", "r²SCAN puts the filled d bands of Au too high, so any transitions from them begin too low, in a true metal by some tenths of an eV. The 4f electrons of Dy are held in the core, so every transition from or to them is missing.", "The lowest plasmon is taken as the first energy at which ε₁ rises through zero with an ε₂ under 2, or under 5 if that zero is sharp. The strongest peak of energy loss can lie far higher. Over 8 eV ε₁ often grazes zero, so the plasmon can be many eV wide, and another zero could have counted. Its energy hasn't been tested against measurement.", "The remaining notes are on the crystal's structure and ground state.", "Dy is calculated as trivalent, with its 4f electrons held in the core, so their moment and levels are left out. Its PAW file is pslibrary's, regenerated with an added f projector that was set by agreement with VASP.", "The ground state's values with spin–orbit coupling are our DFT code's without it, plus the changes that VASP finds in r²SCAN, since our DFT code can't add it with our PAW files that hold 4f electrons in the core."], "structure": {"cell": {"a": 7.908, "c": 3.7}, "sites": [["Dy", "4g", 0.1694, 0.6694, 0], ["Au", "4h", 0.3714, 0.8714, 0.5], ["In", "2b", 0, 0, 0.5]], "relaxed_in": "r²SCAN", "starting_structure": "a measured one from the Crystallography Open Database"}, "values": {"unscreened_plasma_energy_of_free_electrons_eV": 4.0, "least_unscreened_plasma_energy_over_polarisations_eV": 3.05, "polarisation_of_plasmon_and_onset": "along c", "lowest_plasmon_eV": 11.57, "interband_onset_eV": null, "reflectance_percent": {"450 nm": 49, "550 nm": 46, "633 nm": 65, "650 nm": 66}, "permittivity_at_633_nm": {"ε1": -8.4, "ε2": 13}, "dip_in_reflectance": {"wavelength_nm": 530, "reflectance_percent": 45}, "interband_ε2": {"0.5 eV": 56, "0.75 eV": 50, "1 eV": 38, "1.25 eV": 30, "1.5 eV": 25, "2 eV": 12, "3 eV": 13, "5 eV": 5.4}, "plasmonic_quality_−ε1/ε2_at_633_nm": 0.63, "colour_CIELAB": {"L*": 76, "a*": 11, "b*": 3, "C*": 12}, "sunlight_absorbed_by_an_opaque_piece_percent": 38, "daylight_through_a_10_nm_film_percent": 36, "width_of_hyperbolic_range_eV": 0.0, "absorption_of_a_small_sphere_in_water_um2_per_um3": {"400 to 700 nm": 20, "700 to 1350 nm": 4.4}, "mean_interband_ε2_from_800_to_2500_nm": 39}, "ground_state": {"method": "r²SCAN", "program": "our DFT code", "energy_above_hull_meV_per_atom": 0, "magnetic_order_without_4f_moments": "none"}, "notes_on_the_results": {"notes": ["The free electrons' plasma energy is 4.00 eV (3.0 across c and 5.4 along c). The plasmon is given for light polarised along c, where the crystal conducts best. That polarisation's ε₁ first rises through zero at 2.92 eV, but with an ε₂ of 8.4 that is too damped to count as a plasmon. The lowest zero that is sharp, or has little loss, is the plasmon at 11.57 eV.", "Up to 8 eV, the mean ε₂ of the transitions between bands has a local peak of 14 at 2.6 eV. For light polarised along c, the ε₂ of the transitions between bands is already over 1 at 0.3 eV, the lowest energy that is looked at, so no onset is given. A clear window, in which it stays under 1 just above the plasmon, is looked for only where the plasmon lies under 5 eV.", "At 633 nm, by axis, ε is −7.3 + 16i across c and −11 + 7.4i along c. Depending on the polarisation, it reflects 61% across c and 73% along c, a contrast of 13 points by the unrounded values.", "Between 0.5 and 5 eV, a small sphere of it in water absorbs with its most prominent peak at 2.19 eV, where its cross-section for each volume is 25 μm² per μm³ and ε is −4.5 + 5.6i for the polarisation that absorbs most. By 5 eV that cross-section has risen further, to 88. The sphere's plasmon needs ε₁ near −3.5 and a small ε₂.", "From 6.72 eV to 7.57 eV, ε₁ is negative for one polarisation and positive for another, and that is the widest of several such stretches. But to count as hyperbolic it has to be larger in size than ε₂ in both, and no such range is 0.05 eV wide. Within that stretch it comes nearest at 7.32 eV, where ε is −0.90 + 4.5i across c and 0.74 + 4.4i along c."]}, "run_times": {"this_property": ["Our DFT code, r²SCAN single point with independent-particle optics (10 atoms, 252 k-points, 85 empty bands): 43 min on 4 vCPUs (AMD EPYC)."]}}